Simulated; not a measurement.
{"formula": "CsMnGe2Br8", "space_group": "P-1", "property": "magnetic ordering temperature, exchange couplings and magnons", "method": {"name": "r²SCAN+U+rVV10 (U = 1.7 eV on Mn) fit to collinear orders' energies, with a classical Monte Carlo", "program": "The DFT code and UppASD 6.0.2", "known_error": "On oxides and fluorides with a U it was mostly too low, and came within a quarter of the measured ordering temperature for 7 of 9 in our first test but only 1 of 11 in a second, where it gave 0.1 to 2 times the measured one, and it was far too high for a ferromagnetic iodide."}, "notes": ["These values belong to the calculated collinear order, which may well not be the real one, and another order would have others.", "The couplings are from the energies of collinear orders, with the relaxed crystal held. 14 runs were made, in cells of up to 24 atoms. The k-meshes have 24 to 36 points.", "The Curie–Weiss temperature is much rougher than an ordering temperature, and can have the wrong sign where couplings compete.", "A coupling's neighbours are the number of such pairs that an atom of its first site has, on average.", "With the same couplings, quantum spins S would have mean-field and Curie–Weiss temperatures (S + 1)/S times as large as these classical ones.", "With a U the couplings and magnons may still be too strong. Classical spins order too low, which can hide that in the temperature.", "The remaining notes are on the crystal's structure and ground state.", "In our tests on five chlorides and bromides, the gap in r²SCAN with a U was up to 1.5 eV too narrow.", "r²SCAN+U+rVV10 can choose the wrong magnetic order, or give one to a crystal that really has none."], "caution": "Some of these results are doubtful; see the notes after them.", "values": {"curie_temperature_K": 22, "mean_field_temperature_K": 50, "curie_weiss_temperature_K": 50, "model_keeps_the_order": true, "magnon_bandwidth_meV": 13, "spin_wave_stiffness_meV_Å2": 19, "exchange_stiffness_pJ_per_m": 0.08, "mean_spins_with_what_they_induce_μB": {"Mn": 4.0}, "chief_couplings": [{"pair": "Mn–Mn", "distance_Å": 6.84, "neighbours": 2, "J_meV": -0.14}, {"pair": "Mn–Mn", "distance_Å": 7.1, "neighbours": 2, "J_meV": 1.51}, {"pair": "Mn–Mn", "distance_Å": 7.22, "neighbours": 2, "J_meV": 4.98}, {"pair": "Mn–Mn", "distance_Å": 9.19, "neighbours": 2, "J_meV": 0.05}]}, "structure": {"cell": {"a": 6.841, "b": 7.216, "c": 9.193, "alpha": 89.51, "beta": 90.74, "gamma": 60.63}, "sites": [["Cs", "1a", 0, 0, 0], ["Mn", "1b", 0, 0, 0.5], ["Ge", "2i", 0.2117, 0.3231, 0.3382], ["Br", "2i", 0.1002, 0.2001, 0.6754], ["Br", "2i", 0.1757, 0.6482, 0.6904], ["Br", "2i", 0.3075, 0.306, 0.0824], ["Br", "2i", 0.3527, 0.8909, 0.3677]], "relaxed_in": "r²SCAN+U+rVV10 (U = 1.7 eV on Mn)", "starting_structure": "a calculated one from the Alexandria database"}, "ground_state": {"method": "r²SCAN+U+rVV10", "program": "dft", "energy_above_hull_meV_per_atom": 121, "magnetic_order": "ferromagnetic", "kind_of_order_is_decided_in_this_method": false}, "notes_on_the_results": {"notes": ["They are fitted to E = −Σ J e·e over pairs of unit vectors, so a positive J favours parallel spins. There are 4 couplings, out to 9.2 Å, which take in those of longer bonds. The fit misses the energies by 0.05 meV per spin, where those energies span 13 meV per spin.", "All of one atom's couplings add up to: Mn +12.8 meV.", "In the model this order is stable against every small turn, so no spiral, canting or other order lies lower.", "In one direction its order has next to no stiffness, since its layers or chains are hardly coupled or since couplings cancel, and a lone layer or chain of such spins never quite orders. So the Monte Carlo's figure is only an estimate: the temperature at which the order spreads across the finite sample that was simulated, or across one of its layers. Whether and where the real crystal orders would depend on its anisotropy and on quantum fluctuations, which are left out.", "The magnons are from linear spin-wave theory without anisotropy. Their stiffness is the geometric mean of three principal values that run from 2.1 to 140 meV Å².", "The remaining notes are on the crystal's structure and ground state.", "The crystal's strongest bonds, judged by their lengths, formed chains before its relaxation, and now form a three-dimensional network.", "The magnetic order is undecided, since the lowest states are too close to rank with confidence."]}, "run_times": {"this_property": ["r²SCAN+U+rVV10 single point, 14 runs (24 atoms, spin-polarised): from 14 s (30 k-points) to 39 s (36 k-points) on 16 vCPUs, summing to 5.9 min.", "UppASD, classical Heisenberg Monte Carlo temperature scan with the model's ground state and spin waves (1 spin and 4 couplings per cell, supercells of some thousands of spins): 20 s on 16 vCPUs (AMD EPYC).", "Together these used 1.7 vCPU-hours."]}}